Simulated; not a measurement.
{"formula": "MnFeIrGa", "space_group": "F-43m", "property": "magnetic ground state among collinear orders", "method": {"name": "r²SCAN", "program": "dft", "known_error": "On metals of V to Ni other than oxides and halides in our tests, it told rightly whether a magnet has a net moment or is an antiferromagnet in 82 of 96, made strong magnets' net moments 14% too large on average, and gave moments to 13 of 22 that have no magnetic order. Its competing phases and elements may have used any of our builds. Put on one zero, their energies agreed within 0.13 meV per atom in nine of ten, but about one magnetic run in fifty ended in another state."}, "notes": ["The moments are spins alone, and a site's is that within a sphere whose radius is about 0.4 of its atom's shortest bond.", "The values with spin–orbit coupling rest on a further run, with no atom moved and the spins started along c. All the others leave it out.", "Moments that are too large can reverse the polarisation's sign, as they do in iron.", "r²SCAN puts the magnetic metals Cr, Fe and Co too low in energy beside many of their compounds, so one that has been made can seem unstable, most of all where that element is among its competing phases.", "In our tests r²SCAN made most magnetic metals' net moments too large, a few by over half. A weak moment can be several times too large, and even a large one may not be real."], "caution": "Some of these results are doubtful; see the notes after them.", "structure": {"cell": {"a": 6.004}, "sites": [["Mn", "4a", 0, 0, 0], ["Fe", "4c", 0.25, 0.25, 0.25], ["Ir", "4b", 0.5, 0.5, 0.5], ["Ga", "4d", 0.75, 0.75, 0.75]], "relaxed_in": "r²SCAN", "starting_structure": "a calculated one from the Open Quantum Materials Database"}, "values": {"magnetic_order": "ferromagnetic", "kind_of_order_is_decided_in_this_method": true, "net_moment_μB_per_formula_unit": 6.99, "magnetisation_T": 1.5, "site_moments_μB": {"Mn": 3.6, "Fe": 2.98, "Ir": 0.51, "Ga": -0.05}, "spin_polarisation_at_fermi_level_percent": -59, "with_spin_orbit": {"sizes_of_spin_moments_μB": {"Mn": 3.6, "Fe": 2.97, "Ir": 0.49}, "net_spin_moment_μB_per_formula_unit": 6.97}, "without_it_on_the_same_k_points": {"sizes_of_spin_moments_μB": {"Mn": 3.62, "Fe": 2.99, "Ir": 0.52}, "net_spin_moment_μB_per_formula_unit": 7.03}, "list_of_orders": [{"order": "parallel spins", "energy_meV_per_magnetic_atom": 0}, {"order": "spins opposed in 1/4 of the Fe–Mn pairs at 2.59 Å, none of the Fe–Fe pairs at 4.24 Å and 1/4 of the Fe–Mn pairs at 4.97 Å", "energy_meV_per_magnetic_atom": 9.7}, {"order": "spins opposed in 3/4 of the Fe–Mn pairs at 2.59 Å, half of the Fe–Fe pairs at 4.24 Å and 1/4 of the Fe–Mn pairs at 4.97 Å", "energy_meV_per_magnetic_atom": 46}, {"order": "Fe opposed to Mn (spins opposed in all of the Fe–Mn pairs at 2.59 Å, none of the Fe–Fe pairs at 4.24 Å and all of the Fe–Mn pairs at 4.97 Å)", "energy_meV_per_magnetic_atom": 118}]}, "ground_state": {"method": "r²SCAN", "program": "dft", "energy_above_hull_meV_per_atom": 55}, "notes_on_the_results": {"notes": ["By their coarse meshes of k-points, the list's energies can be several meV off.", "The polarisation is averaged over about 0.1 eV, and is negative since it favours the minority spin.", "This is the lowest state found from ten collinear starts. The list's distances and energies, per Mn or Fe atom, are from rougher runs with fewer k-points, on the structure relaxed from parallel spins. With the two compared states relaxed and with the full k-points, the best other state lies 10.5 meV per Mn or Fe atom higher. The best other state turns over less often than the simplest orders do, as with two layers up and two down, or unevenly, as with one spin in four. Against parallel spins, the lowest of the simplest lies at +40 meV per Mn or Fe atom with the full k-points. The list leaves out further states, from +51 up."]}}